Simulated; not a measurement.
{"formula": "Am(OH)2Cl", "space_group": "P2_1/m", "property": "refractive index and optical absorption", "method": {"name": "r²SCAN by independent particles, moved to HSE06's gap, without excitons, local fields, phonons or spin–orbit coupling", "program": "dft", "known_error": "We have no test on magnets, and in our tests on 54 other crystals with direct gaps over 1.2 eV, it missed the refractive index measured below the gap by 3% on average."}, "notes": ["Spin–orbit coupling, which is left out, splits a partly filled f shell, and may change the gap and this spectrum markedly.", "The onsets share the error of HSE06's gap. We have no test on such magnets, and in our tests on four magnetic dioxides of actinides HSE06 missed the measured gap by 0.3 eV on average.", "The remaining notes are on the crystal's structure and ground state.", "Nearly all the compounds of Am from which the hull is built are copies of like elements' compounds, so a missing competing phase is likelier than usual.", "A partly filled 5f shell has several states in r²SCAN, and a calculation can end in one that is up to 0.1 eV per atom above the lowest, with another gap and another ranking of the magnetic orders. In our tests against measurement, r²SCAN bound trivalent americium too weakly, by about 0.8 eV for each Am atom, and tetravalent by 0.4. So it can make americium divalent where it really isn't.", "The ground state's moments on americium are the spins alone, without the orbital moments that spin–orbit coupling brings. In trivalent americium, the usual kind, the orbital moment cancels the spin, so americium may really have no moment.", "r²SCAN puts the filled 5f levels of americium too high and the empty ones too low, so the real gap may be much wider than r²SCAN's, as it was by 1.5 to 2 eV in our tests of three dioxides.", "With spin–orbit coupling a gap in r²SCAN is usually too narrow, so it needn't be nearer the real one than the gap without.", "r²SCAN can choose the wrong magnetic order, or give one to a crystal that really has none."], "caution": "Some of these results are doubtful; see the notes after them.", "values": {"refractive_index_at_long_wavelengths": 1.85, "electronic_permittivity": 3.43, "refractive_index_at_589_nm": 1.89, "refractive_index_at_589_nm_by_polarisation": {"at 46° from a": 1.83, "at 23° from c": 1.9, "along b": 1.94}, "birefringence_at_long_wavelengths": 0.081, "birefringence_at_589_nm": 0.114, "abbe_number": 24, "onset_of_direct_absorption_at_1_per_μm_eV": 3.4, "onset_above_band_gap_eV": 0.02, "onset_of_direct_absorption_at_10_per_μm_eV": 3.4, "direct_absorption_at_589_nm_per_μm": 0, "efficiency_of_an_ideal_solar_cell_0.5_μm_thick_by_direct_absorption_percent": 1.7}, "structure": {"cell": {"a": 6.155, "b": 3.88, "c": 6.866, "beta": 113.68}, "sites": [["Am", "2e", 0.1845, 0.25, 0.3651], ["O", "2e", 0.082, 0.25, 0.6692], ["O", "2e", 0.6055, 0.25, 0.4263], ["H", "2e", 0.2099, 0.25, 0.8091], ["H", "2e", 0.6121, 0.25, 0.2881], ["Cl", "2e", 0.7417, 0.25, 0.9384]], "relaxed_in": "r²SCAN", "starting_structure": "a guess, made by putting other elements into another crystal's structure, with its cell estimated from like compounds, by learned potentials and a fit to DFT's volumes"}, "ground_state": {"method": "r²SCAN", "program": "dft", "energy_above_hull_meV_per_atom": 0, "magnetic_order": "antiferromagnetic"}, "notes_on_the_results": {"notes": ["Every transition is moved up by 2.72 eV, which makes the least direct gap 3.40 eV, as in HSE06. The band gap in HSE06 is 3.37 eV, and without phonons nothing is absorbed between the two.", "The transition across r²SCAN's least direct gap is weak: its Kane energy 2|p|²/m is 0.02 eV, as a mean over polarisations. No transition at that point up to 3.0 eV higher has a mean Kane energy of 1 eV. But absorption is strong just above that gap, so the transition across the least direct gap doesn't describe the edge.", "Some polarisation reaches 1 per μm at 3.40 eV, and at 3.53 eV all of them do, a spread of 0.14 eV. The first polarisation lies along b and the last at 55° from c, 90° apart.", "Up to 10 eV, the mean ε₂, smoothed by 0.1 eV, has peaks of 1.7 at 3.5 eV, 0.55 at 6.9 eV and 3.0 at 9.4 eV.", "The shift exceeds the gap that it corrects, so the strength of the absorption near the edge is uncertain. Where that absorption is strong, the index is uncertain too, even at long wavelengths. In a magnet one shift for all transitions is crude, and those within an ion's own shell, which colour many such crystals, are missing. With Am, spin–orbit coupling could lower the edge by anything from almost nothing to about 1.2 eV, and no value from this spectrum is corrected for that. If p, d or f levels of Am form a band edge, spin–orbit coupling mixes them, which can brighten a weak or forbidden transition, though not one that parity forbids, and can shrink the spread between polarisations. r²SCAN misplaces the f levels of Am, so the transitions from or to them are unreliable."]}, "run_times": {"this_property": ["HSE06 single point with band energies, 2 runs (24 atoms, 30 k-points, bands at 10 k-points, spin-polarised): 8.6 to 8.8 min each on 16 vCPUs (Intel Xeon).", "PBEsol+U single point, 2 runs (24 atoms, 8 k-points, spin-polarised): 5 to 6 s each on 4 vCPUs (AMD EPYC).", "PBEsol+U search for the lowest filling of the orbitals (24 atoms, 8 k-points, spin-polarised, light settings): 20 s on 4 vCPUs (AMD EPYC).", "r²SCAN single point with independent-particle optics, 2 runs (24 atoms, 144 k-points, spin-polarised): 57 s (1 k-point for the optics, 79 empty bands) and 13 min (115 empty bands, k·p interpolation between the k-points) on 16 vCPUs (Intel Xeon).", "Together these used 8.5 vCPU-hours."]}}